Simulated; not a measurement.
{"series": "A free film of a compound in the phase monoclinic (P2₁/c) with (-111) faces, 5 layers of cations thick, at its crystal's own lattice, with 2 × (O replaced by 2 F) on each face of the cell", "what_changes": "the compound", "about": "These values are gathered from the members' own records, and the series may have further members that aren't given here. A pair of members is compared in the methods that have both. The methods disagree on it if two put it in opposite orders, each by more than any stated margin, and it's otherwise too close to tell if one is within that margin. Signs are counted likewise. A percentage is null where the mean size is within the margin. Agreement between methods doesn't show that they're right.", "quantities": [{"quantity": "the mean surface energy of its two faces, against free HF and H2O at 0 K, in J/m²", "methods_and_checks": ["Single points, in VASP unless another code is named, on r²SCAN+rVV10 structures that the learned potential PET-MAD searched, at 0 K with static nuclei. One-shot HSE06 is HSE06's energy and levels on r²SCAN+rVV10's orbitals, without self-consistency. It hasn't been checked against measurements. A search with twice the effort, from another seed, found a lower form, by over 0.02 J/m², in 3 of 34 films with an ending or moved ions that keep their phase. The largest gain was 0.09 J/m², or 8% of their mean surface energy. The records give the forms so found, but a film with no such start may have missed as much."], "members": [{"member": "HfO2", "r²SCAN+rVV10": -0.102, "r²SCAN": -0.274, "PBEsol": -0.179, "LDA": -0.194, "one-shot HSE06": -0.227}, {"member": "ZrO2", "r²SCAN+rVV10": -0.169, "r²SCAN": -0.339, "PBEsol": -0.254, "LDA": -0.254, "one-shot HSE06": -0.311}, {"member": "Hf0.5Zr0.5O2", "r²SCAN+rVV10": -0.143, "r²SCAN": -0.319, "PBEsol": -0.23, "LDA": -0.237, "one-shot HSE06": -0.287}], "agreement": {"margin": 0.02, "all methods": {"on_each_member's_sign": {"agree": 3, "disagree": 0}, "on_each_pair's_order": {"agree": 2, "disagree": 0, "too_close_to_tell": 1}}, "r²SCAN against r²SCAN+rVV10": {"on_each_member's_sign": {"agree": 3, "disagree": 0}, "on_each_pair's_order": {"agree": 2, "disagree": 0, "too_close_to_tell": 1}, "mean_difference": -0.173, "mean_absolute_difference_as_percent_of_the_mean_size": 125.1, "mean_absolute_difference_in_changes_between_members_as_percent_of_their_mean_size": 9.0}, "PBEsol against r²SCAN+rVV10": {"on_each_member's_sign": {"agree": 3, "disagree": 0}, "on_each_pair's_order": {"agree": 3, "disagree": 0}, "mean_difference": -0.083, "mean_absolute_difference_as_percent_of_the_mean_size": 60.1, "mean_absolute_difference_in_changes_between_members_as_percent_of_their_mean_size": 14.9}, "LDA against r²SCAN+rVV10": {"on_each_member's_sign": {"agree": 3, "disagree": 0}, "on_each_pair's_order": {"agree": 2, "disagree": 0, "too_close_to_tell": 1}, "mean_difference": -0.0903, "mean_absolute_difference_as_percent_of_the_mean_size": 65.5, "mean_absolute_difference_in_changes_between_members_as_percent_of_their_mean_size": 13.4}, "one-shot HSE06 against r²SCAN+rVV10": {"on_each_member's_sign": {"agree": 3, "disagree": 0}, "on_each_pair's_order": {"agree": 3, "disagree": 0}, "mean_difference": -0.137, "mean_absolute_difference_as_percent_of_the_mean_size": 99.3, "mean_absolute_difference_in_changes_between_members_as_percent_of_their_mean_size": 28.4}}}, {"quantity": "the film's energy over the compound's usual crystal, against free HF and H2O at 0 K, in meV per cation", "methods_and_checks": ["Single points, in VASP unless another code is named, on r²SCAN+rVV10 structures that the learned potential PET-MAD searched, at 0 K with static nuclei. One-shot HSE06 is HSE06's energy and levels on r²SCAN+rVV10's orbitals, without self-consistency. It hasn't been checked against measurements. A search with twice the effort, from another seed, found a lower form, by over 0.02 J/m², in 3 of 34 films with an ending or moved ions that keep their phase. The largest gain was 0.09 J/m², or 8% of their mean surface energy. The records give the forms so found, but a film with no such start may have missed as much."], "members": [{"member": "HfO2", "r²SCAN+rVV10": -27.8, "r²SCAN": -74.4, "PBEsol": -48.6, "LDA": -52.8, "one-shot HSE06": -61.6}, {"member": "ZrO2", "r²SCAN+rVV10": -46.9, "r²SCAN": -94.0, "PBEsol": -70.4, "LDA": -70.4, "one-shot HSE06": -86.2}, {"member": "Hf0.5Zr0.5O2", "r²SCAN+rVV10": -39.3, "r²SCAN": -87.5, "PBEsol": -63.0, "LDA": -64.9, "one-shot HSE06": -78.6}], "agreement": {"margin": 3.0, "all methods": {"on_each_member's_sign": {"agree": 3, "disagree": 0}, "on_each_pair's_order": {"agree": 3, "disagree": 0}}, "r²SCAN against r²SCAN+rVV10": {"on_each_member's_sign": {"agree": 3, "disagree": 0}, "on_each_pair's_order": {"agree": 3, "disagree": 0}, "mean_difference": -47.3, "mean_absolute_difference_as_percent_of_the_mean_size": 124.5, "mean_absolute_difference_in_changes_between_members_as_percent_of_their_mean_size": 8.4}, "PBEsol against r²SCAN+rVV10": {"on_each_member's_sign": {"agree": 3, "disagree": 0}, "on_each_pair's_order": {"agree": 3, "disagree": 0}, "mean_difference": -22.7, "mean_absolute_difference_as_percent_of_the_mean_size": 59.6, "mean_absolute_difference_in_changes_between_members_as_percent_of_their_mean_size": 15.2}, "LDA against r²SCAN+rVV10": {"on_each_member's_sign": {"agree": 3, "disagree": 0}, "on_each_pair's_order": {"agree": 3, "disagree": 0}, "mean_difference": -24.7, "mean_absolute_difference_as_percent_of_the_mean_size": 65.0, "mean_absolute_difference_in_changes_between_members_as_percent_of_their_mean_size": 11.0}, "one-shot HSE06 against r²SCAN+rVV10": {"on_each_member's_sign": {"agree": 3, "disagree": 0}, "on_each_pair's_order": {"agree": 3, "disagree": 0}, "mean_difference": -37.5, "mean_absolute_difference_as_percent_of_the_mean_size": 98.6, "mean_absolute_difference_in_changes_between_members_as_percent_of_their_mean_size": 28.8}}}, {"quantity": "the film's gap, in eV", "methods_and_checks": ["Single points, in VASP unless another code is named, on r²SCAN+rVV10 structures that the learned potential PET-MAD searched, at 0 K with static nuclei. One-shot HSE06 is HSE06's energy and levels on r²SCAN+rVV10's orbitals, without self-consistency. The crystals' ionisation energies in HSE06, one-shot or self-consistent, against 9 from photoemission on oxides and GaN: 7% off on average (our mark is 10%), and 3 are too large in size; the changes between them are 71% off (mark 50%), and 24 of 27 go the right way. This missed our marks. A search with twice the effort, from another seed, found a lower form, by over 0.02 J/m², in 3 of 34 films with an ending or moved ions that keep their phase. The largest gain was 0.09 J/m², or 8% of their mean surface energy. The records give the forms so found, but a film with no such start may have missed as much. One-shot gaps are wider than self-consistent ones by 10% in TiO2, 32% in CeO2, and within 5% of them in our other compounds that had both."], "members": [{"member": "HfO2", "r²SCAN+rVV10": 4.69, "one-shot HSE06": 5.89}, {"member": "ZrO2", "r²SCAN+rVV10": 4.25, "one-shot HSE06": 5.43}, {"member": "Hf0.5Zr0.5O2", "r²SCAN+rVV10": 4.34, "one-shot HSE06": 5.54}], "agreement": {"margin": 0.05, "one-shot HSE06 against r²SCAN+rVV10": {"on_each_member's_sign": {"agree": 3, "disagree": 0}, "on_each_pair's_order": {"agree": 3, "disagree": 0}, "mean_difference": 1.19, "mean_absolute_difference_as_percent_of_the_mean_size": 27.0, "mean_absolute_difference_in_changes_between_members_as_percent_of_their_mean_size": 4.5}}}, {"quantity": "the crystal's ionisation energy through the film's faces, as their mean, in eV", "methods_and_checks": ["Single points, in VASP unless another code is named, on r²SCAN+rVV10 structures that the learned potential PET-MAD searched, at 0 K with static nuclei. One-shot HSE06 is HSE06's energy and levels on r²SCAN+rVV10's orbitals, without self-consistency. The crystals' ionisation energies in HSE06, one-shot or self-consistent, against 9 from photoemission on oxides and GaN: 7% off on average (our mark is 10%), and 3 are too large in size; the changes between them are 71% off (mark 50%), and 24 of 27 go the right way. This missed our marks. A search with twice the effort, from another seed, found a lower form, by over 0.02 J/m², in 3 of 34 films with an ending or moved ions that keep their phase. The largest gain was 0.09 J/m², or 8% of their mean surface energy. The records give the forms so found, but a film with no such start may have missed as much. One-shot gaps are wider than self-consistent ones by 10% in TiO2, 32% in CeO2, and within 5% of them in our other compounds that had both."], "members": [{"member": "HfO2", "r²SCAN+rVV10": 8.31, "one-shot HSE06": 9.05}, {"member": "ZrO2", "r²SCAN+rVV10": 8.64, "one-shot HSE06": 9.37}, {"member": "Hf0.5Zr0.5O2", "r²SCAN+rVV10": 8.71, "one-shot HSE06": 9.44}], "agreement": {"margin": 0.05, "one-shot HSE06 against r²SCAN+rVV10": {"on_each_member's_sign": {"agree": 3, "disagree": 0}, "on_each_pair's_order": {"agree": 3, "disagree": 0}, "mean_difference": 0.733, "mean_absolute_difference_as_percent_of_the_mean_size": 8.6, "mean_absolute_difference_in_changes_between_members_as_percent_of_their_mean_size": 2.5}}}, {"quantity": "the energy of the change from the bare film, against free HF and H2O at 0 K, in eV for each (O replaced by 2 F)", "methods_and_checks": ["Single points, in VASP unless another code is named, on r²SCAN+rVV10 structures that the learned potential PET-MAD searched, at 0 K with static nuclei. One-shot HSE06 is HSE06's energy and levels on r²SCAN+rVV10's orbitals, without self-consistency. It hasn't been checked against measurements. A search with twice the effort, from another seed, found a lower form, by over 0.02 J/m², in 3 of 34 films with an ending or moved ions that keep their phase. The largest gain was 0.09 J/m², or 8% of their mean surface energy. The records give the forms so found, but a film with no such start may have missed as much."], "members": [{"member": "HfO2", "r²SCAN+rVV10": -2.185, "r²SCAN": -2.088, "PBEsol": -1.845, "LDA": -2.162, "one-shot HSE06": -1.845}, {"member": "ZrO2", "r²SCAN+rVV10": -2.122, "r²SCAN": -2.049, "PBEsol": -1.85, "LDA": -2.144, "one-shot HSE06": -1.876}, {"member": "Hf0.5Zr0.5O2", "r²SCAN+rVV10": -2.157, "r²SCAN": -2.079, "PBEsol": -1.861, "LDA": -2.166, "one-shot HSE06": -1.878}], "agreement": {"margin": 0.03, "all methods": {"on_each_member's_sign": {"agree": 3, "disagree": 0}, "on_each_pair's_order": {"agree": 0, "disagree": 1, "too_close_to_tell": 2}}, "r²SCAN against r²SCAN+rVV10": {"on_each_member's_sign": {"agree": 3, "disagree": 0}, "on_each_pair's_order": {"agree": 1, "disagree": 0, "too_close_to_tell": 2}, "mean_difference": 0.0827, "mean_absolute_difference_as_percent_of_the_mean_size": 3.8, "mean_absolute_difference_in_changes_between_members_as_percent_of_their_mean_size": 38.1}, "PBEsol against r²SCAN+rVV10": {"on_each_member's_sign": {"agree": 3, "disagree": 0}, "on_each_pair's_order": {"agree": 0, "disagree": 0, "too_close_to_tell": 3}, "mean_difference": 0.303, "mean_absolute_difference_as_percent_of_the_mean_size": 14.0, "mean_absolute_difference_in_changes_between_members_as_percent_of_their_mean_size": 107.9}, "LDA against r²SCAN+rVV10": {"on_each_member's_sign": {"agree": 3, "disagree": 0}, "on_each_pair's_order": {"agree": 0, "disagree": 0, "too_close_to_tell": 3}, "mean_difference": -0.00267, "mean_absolute_difference_as_percent_of_the_mean_size": 0.8, "mean_absolute_difference_in_changes_between_members_as_percent_of_their_mean_size": 71.4}, "one-shot HSE06 against r²SCAN+rVV10": {"on_each_member's_sign": {"agree": 3, "disagree": 0}, "on_each_pair's_order": {"agree": 0, "disagree": 1, "too_close_to_tell": 2}, "mean_difference": 0.288, "mean_absolute_difference_as_percent_of_the_mean_size": 13.4, "mean_absolute_difference_in_changes_between_members_as_percent_of_their_mean_size": 149.2}}}, {"quantity": "the mean surface stress, in N/m", "methods_and_checks": ["Single points, in VASP unless another code is named, on r²SCAN+rVV10 structures that the learned potential PET-MAD searched, at 0 K with static nuclei. One-shot HSE06 is HSE06's energy and levels on r²SCAN+rVV10's orbitals, without self-consistency. It hasn't been checked against measurements. A search with twice the effort, from another seed, found a lower form, by over 0.02 J/m², in 3 of 34 films with an ending or moved ions that keep their phase. The largest gain was 0.09 J/m², or 8% of their mean surface energy. The records give the forms so found, but a film with no such start may have missed as much."], "members": [{"member": "HfO2", "r²SCAN+rVV10": 0.92}, {"member": "ZrO2", "r²SCAN+rVV10": -0.16}, {"member": "Hf0.5Zr0.5O2", "r²SCAN+rVV10": -0.28}]}]}